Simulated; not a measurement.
{"formula": "PbPtH2F8", "space_group": "C2/m", "property": "spin–orbit splittings at the band edges", "method": {"name": "r²SCAN with spin–orbit coupling", "program": "dft", "known_error": "In our tests on 11 semiconductors with no atom heavier than tellurium, r²SCAN's split-off energies were typically 5% under the measured ones (in Carrier and Wei, arXiv:cond-mat/0403409), while its gaps are usually too narrow, and its spin splittings have had only one test against measurement (Sakano et al., arXiv:1205.3005)."}, "notes": ["The bands, and so the gap, were made self-consistent with spin–orbit coupling, with no atom moved.", "The crystal has an inversion, which with time reversal keeps every level twofold, so no band's spins are split.", "Coordinates of k are in the reciprocal axes of the conventional cell.", "The remaining notes are on the crystal's structure and ground state.", "In our tests on compounds of Rh, Ir, Pd, Pt or Au with oxygen or a halogen, the gap in r²SCAN+rVV10 was typically 30 to 50% narrower than HSE06's, which may itself be too wide.", "With spin–orbit coupling a gap in r²SCAN+rVV10 is usually too narrow, so it needn't be nearer the real one than the gap without."], "caution": "Some of these results are doubtful; see the notes after them.", "structure": {"cell": {"a": 8.287, "b": 5.271, "c": 7.111, "beta": 101.71}, "sites": [["Pb", "2a", 0, 0, 0], ["Pt", "2c", 0, 0, 0.5], ["H", "4i", 0.2899, 0, 0.7688], ["F", "4i", 0.2389, 0, 0.5684], ["F", "4i", 0.3098, 0, 0.9128], ["F", "8j", -0.0098, 0.2443, 0.2935]], "relaxed_in": "r²SCAN+rVV10", "starting_structure": "a calculated one from the Alexandria database"}, "values": {"r²SCAN_gap_without_the_coupling_eV": 2.61, "r²SCAN_gap_with_the_coupling_eV": 2.48, "valence_top_at": "near k = (0.04, 0.54, 0)", "conduction_bottom_at": "zone-boundary point k = (0.5, 0.5, −0.5)", "valence_spin_splitting_meV": 0, "valence_spin_splitting_coefficient_α_eV_Å": 0, "conduction_spin_splitting_meV": 0, "conduction_spin_splitting_coefficient_α_eV_Å": 0}, "ground_state": {"method": "r²SCAN+rVV10", "program": "dft", "energy_above_hull_meV_per_atom": 77, "magnetic_order": "none"}, "notes_on_the_results": {"notes": ["Without the coupling, the valence edge at the zone-boundary point k = (0.5, 0.5, 0) has three levels within 583 meV. With it, the second pair of levels there lies 637 meV lower than the first, and the third 944 meV lower. The closest fit to one threefold level has a split-off energy of 635 meV, with the reverse of the coupling's sign in p orbitals. That doesn't count as a value, since levels so far apart may be unrelated, and fit by chance.", "Without the coupling, the conduction edge isn't a threefold level that lies clear of the other bands, so it gets no split-off energy."]}, "run_times": {"this_property": ["r²SCAN single point, 2 runs (12 atoms): 9 s (75 k-points) and 20 s (288 k-points) on 4 vCPUs (Intel Xeon).", "r²SCAN single point with band energies (12 atoms, 75 k-points, bands at 133 k-points): 8 s on 16 vCPUs (Intel Xeon).", "r²SCAN single point with band energies, 2 runs (12 atoms, 75 k-points): 10 s (bands at 15 k-points) and 11 s (bands at 29 k-points) on 4 vCPUs (Intel Xeon).", "r²SCAN+SOC single point with band energies (12 atoms, 75 k-points, with a search for the band edges over many further k-points): 10 s on 16 vCPUs (Intel Xeon).", "Together these used 8.1 vCPU-minutes."]}}